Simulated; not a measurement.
{"formula": "AsSF", "space_group": "P2_1/m", "property": "point defect", "of": {"defect": "F on S's site"}, "method": {"name": "HSE06 supercell at one k-point, with the atoms held where r²SCAN+rVV10 left them after a search in PBEsol, and corrected for its size", "program": "VASP 6.6.1, with our DFT code for the band gap and the permittivities, and pydefect 0.10.1 for the correction"}, "notes": ["Charges from +1 to −1 were calculated, in a supercell of 48 atoms whose images lie 10.4 Å apart. There, at one mean-value k-point, away from Γ, VASP relaxed ten defect structures with PBEsol, and then, with r²SCAN+rVV10, the best at each charge that the defect held. A relaxation stops, often at its first step in the second functional, once it is predicted to gain under 4 meV more in the first or 8 meV in the second, and that gain is counted. One that runs out of steps may have up to 50 meV left. The size correction (after Kumagai and Oba) uses a static permittivity of 3.9 to 9.7 by axis.", "Only the nearest neighbours are listed, so longer bonds may be left out.", "The remaining notes are on the crystal's structure and ground state.", "The gap in r²SCAN+rVV10 is typically 20 to 30% too narrow, by our tests."], "caution": "Some of these results are doubtful; see the notes after them.", "structure": {"cell": {"a": 4.668, "b": 3.266, "c": 8.117, "beta": 92.7}, "sites": [["As", "2e", 0.2366, 0.25, 0.1702], ["S", "2e", 0.764, 0.25, 0.6393], ["F", "2e", 0.6166, 0.25, 0.1407]], "relaxed_in": "r²SCAN+rVV10", "starting_structure": "a calculated one from the Alexandria database"}, "values": {"host_band_gap_eV": 3.45, "stable_charges": [1, 0, -1], "transition_levels": [{"charges": "+1/0", "above_valence_band_eV": 0.79, "below_conduction_band_eV": 2.66}, {"charges": "0/-1", "above_valence_band_eV": 2.23, "below_conduction_band_eV": 1.22}]}, "ground_state": {"method": "r²SCAN+rVV10", "program": "our DFT code", "energy_above_hull_meV_per_atom": 54, "magnetic_order": "none"}, "notes_on_the_results": {"notes": ["VASP then ran HSE06 on three of the defect's structures and on the perfect cell, with the atoms held. Those are the states that were stable in r²SCAN or might become so, and the hybrid hasn't tested any other charge. The valence-band top is the perfect cell's highest level, moved by r²SCAN's step from its k-point to the true top, and the gap of 3.4 eV is HSE06's by our DFT code.", "As the Fermi level rises through the gap, the defect's charge goes from +1 to 0, then −1. (+1/0) lies 0.79 eV above the valence-band top and 2.66 eV below the conduction-band bottom. (0/−1) lies 2.23 eV above the valence-band top and 1.22 eV below the conduction-band bottom.", "Counting from the valence-band top, the study from r²SCAN+rVV10's energies, in the same gap, has (+1/0) at 0.83 eV; (0/−1) at 2.08 eV.", "At a charge of +1, it has 2 As at 2.00 to 2.04 Å, where S had 2 As at 2.25 Å, and lies 0.8 Å off the site. At a charge of 0, with one unpaired electron and 73% of the atoms' spin on one As, it has 1 As at 1.77 Å, where S had 2 As at 2.25 Å (of which 1 As is now 2.85 Å away), and lies 0.5 Å off the site. At a charge of −1, it has 1 As at 1.77 Å, where S had 2 As at 2.25 Å (of which 1 As is now 2.97 Å away), and lies 0.5 Å off the site.", "HSE06 often makes so wide a gap too narrow, by a few tenths of an eV or, in the widest, by over 2 eV, so levels may lie further from one edge or both than is given, and one just inside the true gap may be missed.", "The remaining notes are on the crystal's structure and ground state.", "The crystal's relaxation began in space group P-1 with 6 atoms in the primitive cell, and ended within 0.03 Å of the higher symmetry of space group P2_1/m.", "Started from a learned potential's guess instead, DFT relaxes the crystal into another form, with space group C2/m and 20.57 Å³ per atom, which is 5 meV per atom lower."], "on_the_method": {"known_error": "This sort of defect wasn't checked systematically, but donors' levels deeper than 0.1 eV were 0.3 eV from measured ones on average, and anion vacancies' 0.5 eV."}}, "run_times": {"this_property": ["Our DFT code, r²SCAN single point, 2 runs (6 atoms): 9 s (80 k-points) and 17 s (324 k-points) on 4 vCPUs (AMD EPYC).", "Our DFT code, r²SCAN single point with band energies, 3 runs (6 atoms, 80 k-points): from 10 s (bands at 75 k-points) to 12 s (bands at 60 k-points) on 4 vCPUs (AMD EPYC), summing to 33 s.", "Our DFT code, HSE06 single point with band energies (6 atoms, 80 k-points, bands at 6 k-points): 47 s on 16 vCPUs (AMD EPYC).", "Our DFT code, r²SCAN single point with band energies (6 atoms, 144 k-points, bands at 4 k-points): 13 s on 4 vCPUs (Intel Xeon).", "Our DFT code, r²SCAN DFPT Γ-point phonons, permittivity and Born charges with their ground state (6 atoms, 120 k-points, further k-points of its own for the field's response): 19 s on 16 vCPUs (AMD EPYC).", "pydefect, finite-size charge corrections, 11 runs: 1 to 2 s each on 4 vCPUs (AMD EPYC), summing to 15 s.", "Its runs, timed or not, include those on the perfect crystal, and the semilocal search for the defect's structures."]}}